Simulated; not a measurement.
{"material": "amorphous SiO₂/largely crystalline HfO₂ with an oxide layer of 50% Ca and 50% Dy", "family": "dipole layers between amorphous silica and largely crystalline hafnia", "design": {"dopant": "Ca", "codopant": "Dy", "share": 50}, "added_cations_1e14_per_cm2": {"Ca": 3.63, "Dy": 3.63}, "method": "Learned potentials made this structure. NEP89 quenched the two films, and PET-MAD relaxed them, and then, with every mass set to 25 u, melted the middle of the stack at 5000 K, held it at 3200 K for 4.5 ps, cooled it to 1400 K in 9 ps and then to 100 K, and relaxed it. r²SCAN in our DFT code at 500 eV (PAW, Γ point, dipole correction) then relaxed it for up to 12 steps, towards 0.12 eV/Å. Atoms tagged 0 stayed where the potentials put them, and those tagged 2 moved as one body. The undoped stacks' and crystalline oxides' values were calculated beforehand in our DFT code, with the same PAW files. A threshold shift is the vacuum step of a blank, which is the same stack with a layer of HfO₂, less this stack's. The learned potential is poor for open 4f shells, so it melted Y in place of Dy, and only the DFT relaxation tells the two apart. There Dy is trivalent, with its 4f electrons held in the core, so their levels are left out of the gap.", "check_against_measurements": "This method missed its check: for six elements, differences between mean shifts were 0.32 V off, where 0.25 was allowed and predicting no change gives 0.44. That supports a large change's direction, and not its size. The other quantities are unchecked. No measured shift was compared for Ca. Measured with Dy alone, in other stacks: about −0.25 V from a 1 nm cap, of which an unknown share reached the interface (Van Elshocht et al., Journal of Vacuum Science and Technology B 27, 209, 2009).", "limits": "There is no silicon channel, gate metal or fixed charge, and the layer was put at the interface by hand. The potentials have no explicit long-range electrostatics. PET-MAD's energies favour large dipoles more than r²SCAN's do, so it probably exaggerates differences between layers. The slab's free faces can set its gap. The melt's height is fixed by an assumed volume for each oxide, which the added thickness mostly repeats.", "note": "This is one small glass. Its step scatters from glass to glass by 0.6 to 1.2 V, depending on the layer, so only the mean of many is a prediction. A state's shares are as our DFT code divides it among the atoms, and another division would give other shares.", "caution": "Some of these results are doubtful; see the notes after them.", "zero_of_the_shifts": "The blank only adds HfO₂ to HfO₂, which should shift nothing, yet its vacuum step lies 0.26 ± 0.05 V from that of the stack with no layer, for an unknown cause. So the zero of these shifts is unsure by about that much, and those from the blank were mostly more negative than the measured ones.", "threshold_shift_of_all_cells_V": {"mean": -0.68, "standard_error": 0.082, "cells": 128, "mean_from_the_stack_with_no_layer": -0.415}, "r2SCAN": {"vacuum_step_hafnia_less_silica_eV": -1.057, "slab_gap_eV": 4.293, "highest_filled_state_shares": {"O": 0.93, "Si": 0.0, "Hf": 0.03, "Dy": 0.02, "Ca": 0.02}, "lowest_empty_state_shares": {"O": 0.39, "Si": 0.0, "Hf": 0.61, "Dy": 0.0, "Ca": 0.0}, "threshold_shift_V": -0.734, "largest_force_left_eV_per_angstrom": 0.109, "dopants": {"Ca": {"effective_coordination_number": 4.14, "oxygen_bond_angstrom": 2.329, "share_of_its_oxygens_on_Si": 0.53, "share_of_its_oxygens_on_Hf": 0.4}, "Dy": {"effective_coordination_number": 5.51, "oxygen_bond_angstrom": 2.278, "share_of_its_oxygens_on_Si": 0.42, "share_of_its_oxygens_on_Hf": 0.53}}, "Si_O_Si_bridges": 43, "oxygens_on_one_Si": 10, "O_O_bonds": 0}, "structure_from_the_learned_potentials": {"cell_angstrom": [10.5, 10.5, 29.0], "elements": "O O Si O Si O Si O O O O Si O Si O O Si O O O O O O Si O O O O Si O O O Si Si Si O O Si O O Si O Si O O Si Si O O Si O Si Si O Si Si O O O O O O O O O O O Si O O Si Si Hf O O Hf O Hf Hf O O O O O O Hf O Hf O O O O O Hf Hf O Hf Hf O O Hf Hf O O Hf Hf Hf O O Hf O Hf O O O O O O Hf Hf O O O Hf O Hf O O O O O O O O O O O O Hf O O O Hf Hf Dy Dy O Dy O O O O O Ca Ca O O Dy O Ca O Ca", "tags": "111000110001001010101111110011110111101001001100010100001011100110110101222222112212222211212222122111211211212111222212121211211121111121121121111111111111111111", "positions_angstrom": [[6.939, 2.866, 10.478], [2.985, 5.252, 9.993], [2.233, 4.805, 11.353], [10.055, 2.446, 9.026], [4.059, 4.326, 6.076], [10.076, 6.903, 7.868], [0.799, 9.533, 13.469], [7.792, 1.3, 12.46], [9.13, 8.247, 5.989], [6.52, 6.773, 7.831], [8.006, 0.011, 5.921], [5.056, 9.68, 10.659], [5.602, 4.932, 6.01], [1.937, 6.441, 5.768], [1.228, 7.497, 9.815], [5.473, 0.71, 6.658], [8.262, 6.614, 11.08], [7.048, 4.171, 8.063], [7.215, 6.634, 12.301], [9.766, 10.467, 7.774], [9.058, 0.367, 10.29], [5.455, 8.333, 9.806], [3.782, 0.041, 10.113], [3.199, 1.413, 9.522], [5.42, 4.935, 9.741], [9.798, 6.878, 11.536], [3.003, 5.303, 5.23], [2.064, 6.485, 7.393], [9.248, 0.803, 11.872], [2.82, 4.545, 18.111], [4.018, 2.817, 9.694], [0.613, 8.473, 14.678], [3.913, 1.186, 6.502], [0.838, 7.344, 11.379], [6.909, 4.265, 9.677], [6.215, 0.335, 10.661], [1.832, 6.213, 12.052], [9.46, 9.825, 6.284], [8.076, 5.17, 10.322], [7.665, 1.368, 8.116], [1.809, 9.397, 6.025], [7.992, 7.73, 9.912], [6.841, 5.403, 7.007], [6.835, 9.361, 8.034], [9.877, 10.29, 12.979], [0.469, 2.571, 10.404], [6.793, 7.977, 8.89], [0.389, 10.054, 5.5], [3.007, 0.001, 5.793], [4.404, 3.312, 13.286], [3.948, 2.685, 5.784], [4.005, 4.36, 9.139], [1.074, 7.456, 8.228], [0.328, 6.162, 5.463], [9.141, 1.09, 8.79], [9.542, 6.713, 6.341], [0.018, 2.621, 15.378], [3.537, 4.511, 7.556], [1.958, 0.092, 13.914], [5.254, 2.096, 12.45], [10.214, 2.09, 11.746], [3.166, 1.264, 7.948], [1.465, 8.93, 7.588], [9.556, 4.762, 13.914], [4.768, 9.17, 12.131], [2.218, 7.992, 5.263], [1.745, 1.611, 10.173], [6.515, 1.685, 11.492], [8.254, 5.712, 6.228], [0.919, 4.062, 10.782], [6.946, 0.243, 7.164], [9.994, 4.197, 15.349], [9.743, 8.836, 23.333], [2.74, 2.339, 21.764], [7.989, 4.743, 23.76], [7.992, 0.929, 22.244], [9.738, 2.341, 21.761], [4.491, 0.929, 22.248], [4.646, 5.397, 18.258], [7.953, 1.197, 20.13], [2.74, 7.587, 21.748], [0.992, 9.981, 23.765], [8.012, 8.906, 19.929], [7.995, 9.985, 23.765], [9.742, 5.06, 21.945], [6.242, 8.838, 23.337], [6.24, 10.314, 21.955], [0.993, 6.175, 22.228], [9.799, 3.932, 18.121], [7.966, 3.711, 19.732], [4.488, 9.985, 23.77], [2.981, 9.499, 18.682], [9.747, 7.587, 21.745], [2.742, 3.592, 23.346], [6.241, 3.596, 23.341], [7.989, 2.299, 23.717], [2.815, 2.842, 19.62], [9.74, 3.594, 23.343], [9.743, 10.314, 21.949], [7.455, 7.065, 15.345], [4.453, 0.318, 18.11], [8.031, 4.995, 18.116], [4.493, 2.297, 23.721], [4.558, 3.879, 19.877], [6.419, 7.688, 19.693], [0.992, 0.928, 22.243], [9.776, 2.592, 19.644], [0.932, 6.369, 20.068], [0.991, 7.539, 23.703], [9.726, 7.714, 19.624], [0.992, 4.737, 23.761], [0.88, 5.255, 18.138], [4.242, 10.225, 16.222], [5.877, 9.261, 18.509], [6.242, 5.061, 21.94], [7.994, 7.545, 23.699], [6.237, 2.34, 21.76], [2.743, 5.058, 21.947], [2.496, 7.758, 19.563], [7.992, 6.178, 22.226], [9.506, 6.494, 17.98], [4.493, 4.742, 23.761], [7.749, 9.927, 16.493], [2.741, 8.836, 23.335], [4.334, 8.122, 14.637], [7.886, 10.344, 18.483], [0.987, 2.294, 23.718], [4.459, 6.717, 19.927], [0.9, 8.928, 20.019], [6.336, 1.326, 18.05], [6.243, 7.59, 21.747], [1.343, 10.304, 16.626], [1.037, 3.745, 19.767], [0.603, 5.093, 16.121], [0.997, 1.235, 20.05], [2.888, 1.735, 17.895], [4.495, 7.544, 23.699], [3.194, 3.955, 12.334], [6.226, 2.649, 19.617], [2.741, 10.312, 21.952], [8.014, 6.365, 20.107], [4.492, 1.264, 20.045], [4.492, 6.176, 22.226], [0.857, 10.365, 18.534], [7.503, 5.344, 14.143], [2.598, 8.412, 16.071], [4.154, 6.98, 17.12], [5.886, 8.201, 16.274], [9.718, 9.178, 18.167], [1.217, 8.725, 12.105], [8.406, 4.165, 16.073], [5.412, 4.526, 13.644], [1.621, 7.248, 17.808], [8.587, 1.667, 16.08], [4.842, 7.037, 12.754], [6.162, 4.074, 17.915], [3.714, 2.422, 14.447], [2.004, 1.631, 15.639], [6.56, 6.597, 18.02], [4.25, 10.461, 13.85], [9.604, 1.191, 18.12], [9.368, 8.091, 16.102]]}, "structure_after_r2SCAN": {"cell_angstrom": [10.5, 10.5, 29.0], "elements": "O O Si O Si O Si O O O O Si O Si O O Si O O O O O O Si O O O O Si O O O Si Si Si O O Si O O Si O Si O O Si Si O O Si O Si Si O Si Si O O O O O O O O O O O Si O O Si Si Hf O O Hf O Hf Hf O O O O O O Hf O Hf O O O O O Hf Hf O Hf Hf O O Hf Hf O O Hf Hf Hf O O Hf O Hf O O O O O O Hf Hf O O O Hf O Hf O O O O O O O O O O O O Hf O O O Hf Hf Dy Dy O Dy O O O O O Ca Ca O O Dy O Ca O Ca", "tags": "111000110001001010101111110011110111101001001100010100001011100110110101222222112212222211212222122111211211212111222212121211211121111121121121111111111111111111", "positions_angstrom": [[6.878, 2.912, 10.477], [2.929, 5.228, 9.977], [2.118, 4.815, 11.309], [10.055, 2.446, 9.026], [4.059, 4.326, 6.076], [10.076, 6.903, 7.868], [0.548, 9.511, 13.376], [7.693, 1.389, 12.437], [9.13, 8.247, 5.989], [6.52, 6.773, 7.831], [8.006, 0.011, 5.921], [5.046, 9.708, 10.628], [5.602, 4.932, 6.01], [1.937, 6.441, 5.768], [1.205, 7.479, 9.811], [5.473, 0.71, 6.658], [8.208, 6.623, 11.058], [7.048, 4.171, 8.063], [7.082, 6.661, 12.196], [9.766, 10.467, 7.774], [8.985, 0.386, 10.276], [5.446, 8.35, 9.792], [3.741, 0.045, 10.111], [3.188, 1.433, 9.52], [5.387, 4.976, 9.723], [9.734, 6.867, 11.547], [3.003, 5.303, 5.23], [2.064, 6.485, 7.393], [9.13, 0.848, 11.842], [2.34, 4.568, 17.896], [4.041, 2.819, 9.678], [0.314, 8.42, 14.535], [3.913, 1.186, 6.502], [0.759, 7.341, 11.357], [6.874, 4.298, 9.665], [6.175, 0.39, 10.596], [1.776, 6.23, 12.032], [9.46, 9.825, 6.284], [8.055, 5.19, 10.285], [7.665, 1.368, 8.116], [1.809, 9.397, 6.025], [8.007, 7.753, 9.888], [6.841, 5.403, 7.007], [6.835, 9.361, 8.034], [9.633, 10.249, 12.916], [0.433, 2.589, 10.412], [6.793, 7.977, 8.89], [0.389, 10.054, 5.5], [3.007, 0.001, 5.793], [4.195, 3.27, 13.224], [3.948, 2.685, 5.784], [3.986, 4.363, 9.14], [1.074, 7.456, 8.228], [0.328, 6.162, 5.463], [9.141, 1.09, 8.79], [9.542, 6.713, 6.341], [-0.384, 2.583, 15.167], [3.537, 4.511, 7.556], [1.664, 0.097, 13.821], [5.125, 2.107, 12.394], [10.184, 2.066, 11.746], [3.166, 1.264, 7.948], [1.465, 8.93, 7.588], [9.208, 4.737, 13.705], [4.784, 9.232, 12.113], [2.218, 7.992, 5.263], [1.75, 1.683, 10.19], [6.412, 1.729, 11.461], [8.254, 5.712, 6.228], [0.782, 4.119, 10.737], [6.946, 0.243, 7.164], [9.611, 4.157, 15.141], [9.221, 8.896, 23.102], [2.217, 2.399, 21.534], [7.466, 4.803, 23.529], [7.47, 0.989, 22.014], [9.215, 2.401, 21.531], [3.968, 0.989, 22.017], [4.153, 5.436, 18.024], [7.437, 1.25, 19.9], [2.218, 7.647, 21.517], [0.469, 10.041, 23.534], [7.506, 8.956, 19.691], [7.472, 10.045, 23.535], [9.219, 5.12, 21.715], [5.72, 8.898, 23.106], [5.718, 10.374, 21.725], [0.471, 6.235, 21.997], [9.305, 4.016, 17.951], [7.459, 3.767, 19.523], [3.966, 10.045, 23.54], [2.495, 9.531, 18.459], [9.224, 7.647, 21.515], [2.22, 3.652, 23.115], [5.718, 3.656, 23.11], [7.467, 2.359, 23.486], [2.323, 2.894, 19.4], [9.217, 3.654, 23.113], [9.22, 10.374, 21.719], [7.049, 7.112, 15.172], [3.968, 0.359, 17.915], [7.548, 5.058, 17.919], [3.97, 2.357, 23.491], [4.071, 3.933, 19.658], [5.914, 7.739, 19.47], [0.469, 0.988, 22.013], [9.277, 2.651, 19.425], [0.416, 6.432, 19.846], [0.469, 7.599, 23.473], [9.221, 7.771, 19.393], [0.469, 4.797, 23.531], [0.409, 5.295, 17.938], [3.777, 10.251, 16.044], [5.381, 9.311, 18.294], [5.719, 5.121, 21.709], [7.472, 7.605, 23.468], [5.714, 2.4, 21.53], [2.221, 5.118, 21.717], [1.99, 7.812, 19.353], [7.47, 6.238, 21.995], [9.029, 6.557, 17.738], [3.97, 4.802, 23.531], [7.27, 9.984, 16.261], [2.219, 8.896, 23.105], [3.954, 8.166, 14.46], [7.386, 10.41, 18.262], [0.465, 2.354, 23.488], [3.947, 6.77, 19.692], [0.393, 8.989, 19.785], [5.83, 1.379, 17.826], [5.721, 7.65, 21.516], [0.862, 10.353, 16.418], [0.552, 3.803, 19.56], [0.203, 5.04, 15.939], [0.491, 1.298, 19.819], [2.406, 1.775, 17.676], [3.973, 7.604, 23.468], [2.992, 3.861, 12.257], [5.73, 2.71, 19.39], [2.219, 10.372, 21.721], [7.514, 6.415, 19.867], [3.979, 1.316, 19.826], [3.97, 6.236, 21.996], [0.354, 10.423, 18.311], [7.179, 5.359, 14.02], [2.202, 8.455, 15.91], [3.698, 7.0, 16.881], [5.456, 8.233, 16.093], [9.217, 9.24, 17.941], [1.08, 8.76, 12.027], [8.021, 4.151, 15.855], [5.146, 4.523, 13.576], [1.168, 7.275, 17.601], [8.148, 1.643, 15.783], [4.656, 7.111, 12.662], [5.687, 4.129, 17.686], [3.49, 2.365, 14.353], [1.628, 1.654, 15.465], [6.074, 6.658, 17.8], [3.935, 10.477, 13.735], [9.091, 1.259, 17.892], [8.948, 8.173, 15.888]]}, "notes_on_the_results": {"known_limit": "Where our DFT code holds a lanthanide's 4f shell in the core, it uses pslibrary's PAW files with an added f projector. That projector was set by agreement with VASP, so a repeat in VASP isn't wholly independent. "}, "run_times": ["melt and quench of 2 cells with the learned potential PET-MAD, 64 runs (162 atoms): 2,986 to 5,353 s each on 4 vCPUs (AMD EPYC, Intel Xeon).", "r²SCAN relaxation in our DFT code, 128 runs (162 atoms): 137 to 1,012 s each on 16 vCPUs (AMD EPYC, Intel Xeon).", "HSE06 single point in our DFT code, 4 runs (162 atoms): 480 to 729 s each on 16 vCPUs (AMD EPYC)."]}